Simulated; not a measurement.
{"formula": "In3AsTeSe2", "space_group": "Cm", "property": "dielectric response", "method": {"name": "r²SCAN perturbation theory for the field, and r²SCAN+rVV10 finite displacements for the vibrations, at 0 K", "program": "our DFT code", "known_error": "In our tests against measurements, in r²SCAN, electronic permittivities of main-group and closed-shell compounds were typically 4% too high (65 crystals), and static ones under 20 were 4% off (85, mostly measured at room temperature)."}, "notes": ["In our tests on crystals that have gaps under 1.5 eV and no Pb or Bi, the electronic permittivity was up to 40% off.", "The indices and the reflectance, at normal incidence, hold well below the gap and above the vibrations, and the polarisability is by Clausius and Mossotti's relation. A single permittivity is a mean over directions, and the single index and the reflectance follow from the mean electronic permittivity. The principal indices are listed lowest first, and the birefringence is their spread.", "Tensors have x along a and y in the plane of a and b, and a Born tensor is that of the atom at its site's listed position, with a row for each direction of the field. An element's sites are numbered in the structure's order.", "The listed frequencies are harmonic, at Γ and transverse, with each degenerate set given once. Stability away from Γ wasn't calculated.", "The static permittivity is for a cell that keeps its shape, so it leaves out any part from a piezoelectric strain.", "The values leave out spin–orbit coupling.", "The remaining notes are on the crystal's structure and ground state.", "Without spin–orbit coupling, a narrow gap in r²SCAN+rVV10 of a compound of Sb, Te, Hg or Tl can be too wide as well as too narrow."], "caution": "Some of these results are doubtful; see the notes after them.", "structure": {"cell": {"a": 13.888, "b": 4.24, "c": 7.481, "beta": 99.71}, "sites": [["In", "2a", 0, 0, 0], ["In", "2a", 0.2327, 0, 0.7731], ["In", "2a", 0.4925, 0, 0.5147], ["As", "2a", 0.4253, 0, 0.8196], ["Te", "2a", 0.9032, 0, 0.3054], ["Se", "2a", 0.1843, 0, 0.0843], ["Se", "2a", 0.683, 0, 0.5559]], "relaxed_in": "r²SCAN+rVV10", "starting_structure": "a calculated one, made by putting other elements into a structure from the Materials Project or the Crystallography Open Database and relaxing it with the learned potential PET-OMat"}, "values": {"static_permittivity": 13.0, "electronic_permittivity": 8.4, "ionic_permittivity": 4.63, "refractive_index": 2.9, "principal_refractive_indices": [2.863, 2.89, 2.941], "birefringence": 0.078, "reflectance_below_the_gap": 0.237, "electronic_polarisability_Å3_per_formula_unit": 36.9, "static_permittivity_tensor": [[11.1, 0, 0], [0, 16.8, 0], [0, 0, 11.2]], "electronic_permittivity_tensor": [[8.32, 0, 0.06], [0, 8.65, 0], [0.06, 0, 8.23]], "born_charges_e": [{"site": "In1", "mean": 2.7, "tensor": [[2.5, 0, 0.49], [0, 2.89, 0], [-0.53, 0, 2.71]]}, {"site": "In2", "mean": 2.73, "tensor": [[3.13, 0, -0.14], [0, 2.89, 0], [-0.06, 0, 2.17]]}, {"site": "In3", "mean": 2.66, "tensor": [[2.45, 0, -0.53], [0, 2.69, 0], [0.49, 0, 2.84]]}, {"site": "As", "mean": -2.21, "tensor": [[-2.05, 0, 0.01], [0, -2.46, 0], [0.1, 0, -2.13]]}, {"site": "Te", "mean": -1.82, "tensor": [[-0.58, 0, 0.51], [0, -2.33, 0], [0.49, 0, -2.56]]}, {"site": "Se1", "mean": -1.86, "tensor": [[-2.95, 0, 0.22], [0, -0.93, 0], [0.09, 0, -1.69]]}, {"site": "Se2", "mean": -2.2, "tensor": [[-2.51, 0, -0.57], [0, -2.75, 0], [-0.59, 0, -1.35]]}], "infrared_active_frequencies_cm-1": [28, 43, 46, 48, 65, 74, 123, 148, 155, 155, 157, 162, 196, 211, 214, 221, 227, 235], "permittivity_that_each_adds": [1.42, 0.19, 0.19, 0.02, 0.01, 0.09, 0.13, 0.35, 0.04, 0.69, 0.16, 0.06, 0.33, 0.24, 0.1, 0.21, 0.26, 0.12], "other_optical_frequencies_cm-1": [], "highest_polar_longitudinal_frequency_cm-1": 247}, "ground_state": {"method": "r²SCAN+rVV10", "program": "our DFT code", "energy_above_hull_meV_per_atom": 22, "magnetic_order": "none"}, "repeats": [{"of": "the dielectric response", "report": ["The electronic permittivity wasn't repeated. In r²SCAN+rVV10 the least direct gap is only 0.72 eV, and under 1 eV VASP's response needs more k-points than we give it time for. The repeat of the ions' part gave nothing.", "The Born charges weren't repeated either, so only the lowest and highest transverse frequencies count as repeated.", "VASP calculated the vibrations at Γ from displacements in r²SCAN+rVV10, for the crystal as our DFT code relaxed it.", "Optical vibrations at Γ run from 28 to 235 cm⁻¹, and number 18. The lowest one's kinetic energy is 62% Se, 27% In and 11% As, and the highest one's 42% In, 35% Se and 21% As. In a polar crystal these are the transverse frequencies."], "run_times": {"this_calculation": ["Our DFT code, r²SCAN+rVV10 finite-difference Γ-point phonons with their ground state (7 atoms, 768 k-points): 16 min on 16 vCPUs (Intel Xeon)."]}}], "notes_on_the_results": {"notes": ["The least direct gap is only 0.72 eV in r²SCAN+rVV10, whose gaps are usually too narrow, so the electronic permittivity and the figures that grow with it may be too large. In our tests r²SCAN's ε∞ was 7% above measurement in GaAs, but 29% in Cu₂O, whose band edge has d states.", "Of the 4.63 that the ions add to the mean permittivity, 1.42 comes from the vibration at 28 cm⁻¹ (kinetic energy 62% Se, 27% In and 11% As) and 0.69 from that at 155 cm⁻¹ (64% Se and 35% In). The polar vibrations' mean frequency, weighted by what each adds and taken over inverse squares, is 47 cm⁻¹.", "The lowest optical vibration's kinetic energy is 62% Se, 27% In and 11% As, and the highest one's 42% In, 36% Se and 21% As."]}, "run_times": {"this_property": ["Our DFT code, r²SCAN+rVV10 finite-difference Γ-point phonons with their ground state (7 atoms, 200 k-points): 5.1 min on 16 vCPUs (Intel Xeon).", "Our DFT code, r²SCAN DFPT permittivity and Born charges with their ground state (7 atoms, 200 k-points, further k-points of its own for the field's response): 4.3 min on 16 vCPUs (Intel Xeon).", "Together these used 2.5 vCPU-hours."]}}